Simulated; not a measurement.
{"formula": "K2CuZnF6", "space_group": "P4/mmm", "property": "relaxed structure and formation energy", "method": {"name": "r²SCAN", "program": "dft", "known_error": "On oxides and halides in our tests, it missed measured formation enthalpies by 0.07 eV per atom and volumes by 1% on average. Its competing phases and elements may have used any of our builds. Put on one zero, their energies agreed within 0.13 meV per atom in nine of ten, but about one magnetic run in fifty ended in another state."}, "notes": ["A learned potential took the relaxation's first steps, and DFT finished it. No distortion of lower symmetry was looked for, except any that an order of spins or orbitals brings, so the crystal may be unstable against one.", "The hull is built from a list of measured and predicted phases of these elements, in the same method. Most of those were relaxed by a learned potential and then loosely by DFT, which in a few left the potential's cell as it was.", "In our tests the cohesive energies of 22 transition metals missed by 0.4 eV per atom on average, and a compound carries its elements' errors in proportion.", "The states at the Fermi level are averaged over about 0.1 eV.", "A label such as F1 counts that element's sites, in the structure's order.", "The formation energy is relative to bcc K, fcc Cu, hcp Zn and F₂ molecules.", "Our list of phases has no other structure of this formula, so none was compared.", "Without a U, r²SCAN can turn an insulating oxide or halide with moments into a metal.", "r²SCAN can give a metal moments that are too large, or that the real one lacks, and can choose the wrong order."], "caution": "Some of these results are doubtful; see the notes after them.", "structure": {"cell": {"a": 4.045, "c": 7.992}, "sites": [["K", "2g", 0, 0, 0.2454], ["Cu", "1c", 0.5, 0.5, 0], ["Zn", "1d", 0.5, 0.5, 0.5], ["F", "2e", 0, 0.5, 0.5], ["F", "2f", 0, 0.5, 0], ["F", "2h", 0.5, 0.5, 0.2468]], "relaxed_in": "r²SCAN", "before_relaxation": {"source": "a calculated one, made by putting other elements into a structure from the Materials Project or the Crystallography Open Database and relaxing it with the learned potential PET-OMat", "space_group": "P4/mmm", "cell": {"a": 4.105, "c": 8.202}, "sites": [["K", "2g", 0, 0, 0.2446], ["Cu", "1c", 0.5, 0.5, 0], ["Zn", "1d", 0.5, 0.5, 0.5], ["F", "2e", 0, 0.5, 0.5], ["F", "2f", 0, 0.5, 0], ["F", "2h", 0.5, 0.5, 0.2468]]}}, "values": {"formation_energy_eV_per_atom": -2.598, "energy_above_hull_meV_per_atom": 15, "cohesive_energy_eV_per_atom": 3.83, "band_gap_eV": 0.0, "states_at_fermi_level_per_eV_per_atom": 0.11, "unenhanced_sommerfeld_coefficient_mJ_per_K2_per_mol_of_atoms": 0.25, "density_g_per_cm3": 4.08, "volume_Å3_per_atom": 13.08, "magnetic_order": "antiferromagnetic", "kind_of_order_is_decided_in_this_method": false, "net_moment_μB_per_formula_unit": 0.0, "dimensions_of_bonding": 3, "is_polar": false, "nearest_neighbours_Å": {"Cu–F": 1.97, "Zn–F": 2.02, "K–F": 2.82}, "neighbours": {"K": "12 F (4 at 2.82, 4 at 2.86 and 4 at 2.87 Å) [KF₁₂ cuboctahedron]", "Cu": "6 F (2 at 1.97 and 4 at 2.02 Å) [CuF₆ octahedron]", "Zn": "6 F at 2.02 Å [ZnF₆ octahedron]", "F1": "2 Zn at 2.02 Å (180° apart) and 4 K at 2.87 Å", "F2": "2 Cu at 2.02 Å (180° apart) and 4 K at 2.82 Å", "F3": "1 Cu at 1.97 Å, 1 Zn at 2.02 Å (Cu–F–Zn 180°) and 4 K at 2.86 Å"}, "shortest_distances_of_other_pairs_Å": {"K–Cu": 3.47, "K–Zn": 3.51, "K–K": 3.92, "Cu–Zn": 4.0}, "lowest_mixture_of_other_formulas": [{"formula": "KCuF3", "space_group": "I4/mcm", "share_of_atoms": 0.5, "formation_energy_eV_per_atom": -2.39, "structure_is_from": "the Materials Project"}, {"formula": "KZnF3", "space_group": "Pm-3m", "share_of_atoms": 0.5, "formation_energy_eV_per_atom": -2.836, "structure_is_from": "the Materials Project"}], "energy_above_that_mixture_meV_per_atom": 15}, "notes_on_the_results": {"notes": ["Through its 6 F, Cu shares corners with 4 Cu (Cu–F–Cu 180°) and 2 Zn. Through its 6 F, Zn shares corners with 2 Cu and 4 Zn (Zn–F–Zn 180°). That count leaves out K.", "The magnetic order is undecided, since the lowest states are too close to rank with confidence.", "The Cu ions lie on a symmetry axis and, by a rough count from the net moment, may have their d level partly filled, and no run started from a Jahn–Teller distortion that alternates from ion to ion. So r²SCAN could have missed a gap that needs such a distortion, or an order of the orbitals or charges.", "Its electrons could fill whole bands, but these overlap the next by at least 0.85 eV."]}, "run_times": {"relaxation_and_ground_state": ["r²SCAN single point, 13 runs: from 4 s (10 atoms, 192 k-points, spin-polarised, light settings) to 66 s (40 atoms, 64 k-points, spin-polarised, light settings) on 4 vCPUs, summing to 6.3 min.", "r²SCAN relaxation (10 atoms, 294 k-points, spin-polarised, 6 steps): 44 s on 4 vCPUs (Intel Xeon Platinum 8488C).", "r²SCAN single point with band energies (20 atoms, 324 k-points, bands at 103 k-points, spin-polarised): 1.8 min on 4 vCPUs (Intel Xeon 6975P-C).", "Together these used 35 vCPU-minutes."]}}